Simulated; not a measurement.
{"formula": "Sc5CS4", "space_group": "I4/mmm", "property": "relaxed structure and formation energy", "method": {"name": "r²SCAN", "program": "dft", "known_error": "On compounds other than oxides and halides in our tests, it missed measured formation enthalpies by 0.06 eV per atom and volumes by 1.6% on average. Its competing phases and elements may have used any of our builds. Put on one zero, their energies agreed within 0.13 meV per atom in nine of ten, but about one magnetic run in fifty ended in another state."}, "notes": ["A learned potential took the relaxation's first steps, and DFT finished it. No distortion of lower symmetry was looked for, except any that an order of spins or orbitals brings, so the crystal may be unstable against one.", "The hull is built from a list of measured and predicted phases of these elements, in the same method. Most of those were relaxed by a learned potential and then loosely by DFT, which in a few left the potential's cell as it was.", "In our tests the cohesive energies of 22 transition metals missed by 0.4 eV per atom on average, and a compound carries its elements' errors in proportion.", "The states at the Fermi level are averaged over about 0.1 eV.", "A label such as Sc1 counts that element's sites, in the structure's order.", "The formation energy is relative to hcp Sc (ferromagnetic in r²SCAN, unlike the real metal; the moments lower that metal by about 40 meV per Sc atom), graphite and orthorhombic S₈."], "structure": {"cell": {"a": 3.613, "c": 25.867}, "sites": [["Sc", "2a", 0, 0, 0], ["Sc", "4e", 0, 0, 0.2028], ["Sc", "4e", 0, 0, 0.4158], ["C", "2b", 0, 0, 0.5], ["S", "4e", 0, 0, 0.0995], ["S", "4e", 0, 0, 0.3037]], "relaxed_in": "r²SCAN", "before_relaxation": {"source": "a calculated one from the Alexandria database", "space_group": "I4/mmm", "cell": {"a": 3.618, "c": 25.97}, "sites": [["Sc", "2a", 0, 0, 0], ["Sc", "4e", 0, 0, 0.2034], ["Sc", "4e", 0, 0, 0.416], ["C", "2b", 0, 0, 0.5], ["S", "4e", 0, 0, 0.0998], ["S", "4e", 0, 0, 0.3041]]}}, "values": {"formation_energy_eV_per_atom": -1.848, "energy_above_hull_meV_per_atom": 76, "cohesive_energy_eV_per_atom": 5.81, "band_gap_eV": 0.0, "states_at_fermi_level_per_eV_per_atom": 0.37, "unenhanced_sommerfeld_coefficient_mJ_per_K2_per_mol_of_atoms": 0.87, "density_g_per_cm3": 3.59, "volume_Å3_per_atom": 16.88, "magnetic_order": "none", "dimensions_of_bonding": 3, "is_polar": false, "nearest_neighbours_Å": {"Sc–C": 2.18, "Sc–S": 2.56}, "neighbours": {"Sc1": "4 C at 2.55 Å, 2 S at 2.57 Å and 12 Sc (8 at 3.36 and 4 at 3.61 Å) [ScC₄S₂ octahedron]", "Sc2": "6 S (4 at 2.56, 1 at 2.61 and 1 at 2.67 Å) and 8 Sc (4 at 3.53 and 4 at 3.61 Å) [ScS₆ octahedron, angles 86 to 94°]", "Sc3": "1 C at 2.18 Å, 5 S (4 at 2.59 and 1 at 2.90 Å) and 8 Sc (4 at 3.36 and 4 at 3.61 Å) [ScCS₅ octahedron, uneven bonds, angles 81 to 99°]", "C": "6 Sc (2 at 2.18 and 4 at 2.55 Å, the nearest two 180° apart)", "S1": "6 Sc (1 at 2.57, 4 at 2.59 and 1 at 2.67 Å)", "S2": "6 Sc (4 at 2.56, 1 at 2.61 and 1 at 2.90 Å)"}, "lowest_mixture_of_other_formulas": [{"formula": "Sc6CS5", "space_group": "C2/m", "share_of_atoms": 0.8, "formation_energy_eV_per_atom": -1.96, "structure_is_from": "Alexandria"}, {"formula": "Sc3CS2", "space_group": "C2/m", "share_of_atoms": 0.2, "formation_energy_eV_per_atom": -1.777, "structure_is_by_analogy": true}], "energy_above_that_mixture_meV_per_atom": 76}, "notes_on_the_results": {"notes": ["Through its 4 C and 2 S, Sc1 shares edges with 12 Sc, and corners with 6 Sc (Sc–C/S–Sc 180°). Through its 6 S, Sc2 shares edges with 12 Sc, and corners with 6 Sc (Sc–S–Sc 172 to 180°). Through its 1 C and 5 S, Sc3 shares edges with 12 Sc, and corners with 6 Sc (Sc–C/S–Sc 162 to 180°).", "Another structure of this formula, one from OQMD in space group I4/m, lies 52 meV per atom below the crystal. That structure has a formation energy of −1.900 eV per atom and 16.9 Å³ per atom, and is listed with 10 atoms in its primitive cell. On its own mesh of k-points, that structure's gap is zero in r²SCAN.", "No lower state came from starting with parallel or opposed spins."]}, "run_times": {"relaxation_and_ground_state": ["The learned potential PET-MAD, first guess at the structure, which DFT may not use (10 atoms): 10 s on 4 vCPUs (AMD EPYC).", "r²SCAN single point, 8 runs: from 8 s (10 atoms, 49 k-points, spin-polarised) to 42 s (20 atoms, 100 k-points, spin-polarised, light settings) on 4 vCPUs (Intel Xeon), summing to 2.5 min.", "r²SCAN single point, 2 runs (20 atoms, 100 k-points, spin-polarised, light settings): 7 to 14 s each on 16 vCPUs.", "r²SCAN relaxation (10 atoms, 200 k-points, 4 steps): 15 s on 4 vCPUs (Intel Xeon).", "r²SCAN relaxation (10 atoms, 512 k-points, 5 steps): 6 s on 16 vCPUs (AMD EPYC).", "r²SCAN single point with band energies (10 atoms, 256 k-points, bands at 151 k-points): 15 s on 16 vCPUs (Intel Xeon).", "Together these used 23 vCPU-minutes."]}}